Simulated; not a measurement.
{"material": "amorphous Dy₀.₈Hf₀.₂O₁.₆ on monolayer WSe₂", "family": "amorphous insulators on monolayer channels", "design": {"channel": "WSe2", "host": "Dy", "guest": "Hf", "share": 0.2, "nitrogen": 0}, "what": "one periodic stack of amorphous Dy₀.₈Hf₀.₂O₁.₆ and monolayer WSe₂, with two interfaces", "formula": "Dy36Hf9W12H8O76Se24", "method": "A stack is periodic, with one perfect trigonal prismatic sheet of 12 formula units between the two faces of a film of the insulator. The film was melted and quenched alone by the learned potential PET-MAD, with every mass set to 25 u, and four hydrogens on each face, which extra anions balance (two H₂O in an oxide). Restraints kept it within 21 Å, the anions apart, and each hydrogen on an anion near its face. That potential, with D3's dispersion, laid the sheet on the film and set the stack's height. Then r²SCAN+rVV10 relaxed its atoms for up to about eight steps at Γ, and r²SCAN at one other k-point lined up the sheet and the film's middle by the potentials at their atoms. The insulator's edges are medians over 3 cells of the glass alone, which PET-MAD quenched and r²SCAN relaxed. They are from PBE0 with 1/ε∞ of exact exchange, in one snapshot of PET-MAD's zero-point and 300 K vibrations. The sheet is cut from the 2H crystal, as r²SCAN+rVV10 relaxes that. Its edges are the free sheet's in HSE06, each moved as spin–orbit coupling moves r²SCAN's. The code is our DFT code, but for the crystal, the spin–orbit shifts and the glass's ε∞, which are VASP's. VASP is version 6.6.1, in our patched build r9 for the channel, and its unpatched build for the permittivity. Stacks and cells of the glass are tested by their structures, with limits of our own, and those that fail are left out of the means. A stack fails if its film flew apart in the melt, if its film is polarised, if it holds a molecule of N₂, or if it partly crystallised. A cell of the glass fails for either of the last two reasons, and also counts as partly crystallised if neighbouring cations' bond-order vectors q₆ overlap by over 0.5 on average. One with a bond between two anions is also run in r²SCAN on 2×2×2 k-points, and fails unless it has a gap of at least 0.5 eV there. Any that fail several tests are counted under only one. The method's own check against measurements was made without these tests. A film counts as polarised if its ions' formal charges, such as −2 for O, add up to a dipole of over 15 e Å, or if its potential varies by over 1 eV with depth. That potential is r²SCAN's at the atoms, less the bulk glass's, averaged over each of six layers 3 Å deep, and without the part that the two surfaces share in the median of this design's films.", "check_against_measurements": {"summary": "This method failed its check, against 20 barriers for holes by photoemission on MoS₂ and WS₂ of one or more layers. A change of insulator was 1.31 eV off (root mean square), where 0.5 was allowed and predicting no change gives 1.28. The values were 1.0 eV off, and the worst, one each of TiO₂ and ZnO, 2.5 eV. Three changes of channel on silica were 0.95 eV off, against 0.57. Six conduction edges by internal photoemission were from 0.4 eV too low to 1.4 eV too high. These figures are from before hydrogen was tethered to the anions in the melt. The channel's gap, which the barrier for electrons subtracts, is unchecked, as are the density, the permittivity and the bonds.", "properties": {}}, "known_limit": "Where our DFT code holds a lanthanide's 4f shell in the core, it uses pslibrary's PAW files with an added f projector. That projector was set by agreement with VASP, so a repeat in VASP isn't wholly independent.", "caveats": ["A stack has a gap if r²SCAN gives it over 0.3 eV at its one k-point. The others are averaged in, and the mean is unsound if they are the majority.", "The learned potential treated Dy as Y. DFT has Dy with its 4f shell in the core, so the edges leave out any 4f levels.", "By our own rule, a cell is partly crystallised if its cations' strongest Bragg peak is over half a perfect crystal's. Glassy ones have 0.15 to 0.4 of it, and some lie between.", "The hybrid's gaps of these glasses can miss those of real films by about 2 eV either way. Silica's is 9.9 eV against a measured 8.9 (Afanas'ev and Stesmans, 2000).", "The quick quench leaves defects in some films, such as molecules of water, or silicon with under four anions."], "caution": "Some of these results are doubtful; see the notes after them.", "this_stack": {"electron_barrier_ev": 2.965, "hole_barrier_ev": 1.092, "r2scan_gap_at_one_k_point_ev": 1.88}, "mean_of_all_stacks": {"electron_barrier_ev": 2.931, "hole_barrier_ev": 1.126, "percent_with_a_gap": 100.0}, "stacks_in_the_mean": "11 of 16", "partly_crystallised": false, "strongest_bragg_peak_of_the_cations": 0.365, "closest_pair_across_without_hydrogen": {"atoms": "Se–O", "angstrom": 3.02}, "hydrogens_on_no_anion": 0, "oxygens_with_two_or_more_hydrogens": 0, "quench_ps": 15.0, "structure_from_learned_potential": {"lattice_angstrom": [[11.424, 0.0, 0.0], [-5.712, 9.894, 0.0], [0.0, 0.0, 25.25]], "sites_fractional": [["W", 0.1537, 0.6423, 0.069], ["Se", 0.8224, 0.3111, 0.0033], ["Se", 0.8215, 0.3103, 0.1356], ["W", 0.3216, 0.977, 0.0689], ["Se", 0.9885, 0.6438, 0.0032], ["Se", 0.9882, 0.6426, 0.1357], ["W", 0.1552, 0.143, 0.0692], ["Se", 0.823, 0.8098, 0.0051], ["Se", 0.8204, 0.8083, 0.1355], ["W", 0.3217, 0.4778, 0.0685], ["Se", 0.9862, 0.1431, 0.0051], ["Se", 0.9886, 0.1438, 0.1355], ["W", 0.4894, 0.8104, 0.0684], ["Se", 0.154, 0.4762, 0.003], ["Se", 0.1561, 0.4775, 0.1352], ["W", 0.4873, 0.3078, 0.0675], ["Se", 0.1545, 0.976, 0.0035], ["Se", 0.1543, 0.9772, 0.1351], ["W", 0.6542, 0.6433, 0.0689], ["Se", 0.3206, 0.3097, 0.0027], ["Se", 0.3228, 0.3112, 0.1338], ["W", 0.8201, 0.9757, 0.0702], ["Se", 0.489, 0.6438, 0.0025], ["Se", 0.4886, 0.6443, 0.1342], ["W", 0.6559, 0.1443, 0.069], ["Se", 0.3214, 0.8099, 0.0032], ["Se", 0.322, 0.8082, 0.1336], ["W", 0.8232, 0.4768, 0.0693], ["Se", 0.4888, 0.1416, 0.0022], ["Se", 0.4889, 0.1442, 0.1344], ["W", 0.9889, 0.8092, 0.0701], ["Se", 0.656, 0.4769, 0.0028], ["Se", 0.653, 0.4745, 0.1329], ["W", 0.9881, 0.3117, 0.0698], ["Se", 0.656, 0.9775, 0.0032], ["Se", 0.654, 0.9768, 0.1351], ["O", 0.1117, 0.3473, 0.669], ["O", 0.4712, 0.5575, 0.5239], ["O", 0.6665, 0.0699, 0.3217], ["Dy", 0.3139, 0.5125, 0.457], ["O", 0.5765, 0.9213, 0.8129], ["Dy", 0.612, 0.6951, 0.6852], ["O", 0.1213, 0.3263, 0.7767], ["Dy", 0.7693, 0.9558, 0.323], ["O", 0.3525, 0.9529, 0.3422], ["O", 0.0019, 0.2151, 0.5713], ["O", 0.2876, 0.5625, 0.3757], ["Dy", 0.1455, 0.646, 0.5199], ["O", 0.8789, 0.879, 0.3837], ["O", 0.3006, 0.9218, 0.6835], ["O", 0.1799, 0.6057, 0.614], ["Dy", 0.5269, 0.8999, 0.5101], ["Dy", 0.8931, 0.0976, 0.8846], ["Dy", 0.9297, 0.2092, 0.7332], ["Dy", 0.5194, 0.3978, 0.245], ["Dy", 0.3056, 0.0133, 0.5983], ["O", 0.9232, 0.4995, 0.6689], ["O", 0.7301, 0.0841, 0.5433], ["Dy", 0.2784, 0.4916, 0.732], ["Dy", 0.359, 0.0685, 0.4164], ["O", 0.1537, 0.2923, 0.4542], ["Dy", 0.9747, 0.305, 0.4875], ["Dy", 0.2552, 0.2076, 0.5119], ["O", 0.0163, 0.0158, 0.4818], ["O", 0.5125, 0.005, 0.4392], ["O", 0.2551, 0.0081, 0.4982], ["O", 0.544, 0.2299, 0.3725], ["Dy", 0.6433, 0.9903, 0.6292], ["O", 0.9204, 0.0664, 0.8001], ["O", 0.3813, 0.2659, 0.4406], ["O", 0.6939, 0.3743, 0.6103], ["O", 0.0246, 0.7466, 0.458], ["O", 0.2757, 0.1592, 0.6598], ["O", 0.0507, 0.5818, 0.2808], ["O", 0.3676, 0.2023, 0.2743], ["O", 0.6783, 0.5145, 0.4518], ["O", 0.2885, 0.331, 0.5857], ["O", 0.4989, 0.6117, 0.7672], ["O", 0.7999, 0.21, 0.656], ["O", 0.9329, 0.5028, 0.5464], ["Dy", 0.5542, 0.4465, 0.7876], ["O", 0.5049, 0.7617, 0.5845], ["Dy", 0.0337, 0.1093, 0.4028], ["O", 0.3562, 0.2673, 0.7676], ["O", 0.5869, 0.3129, 0.8451], ["O", 0.1294, 0.8018, 0.5731], ["O", 0.1533, 0.7245, 0.37], ["Dy", 0.1615, 0.0567, 0.2893], ["O", 0.6564, 0.6095, 0.849], ["O", 0.8513, 0.6288, 0.3687], ["O", 0.76, 0.3022, 0.474], ["O", 0.7682, 0.2582, 0.7577], ["O", 0.8509, 0.7563, 0.542], ["O", 0.4882, 0.0073, 0.5772], ["O", 0.1627, 0.0204, 0.3776], ["Hf", 0.1281, 0.195, 0.6281], ["Dy", 0.6329, 0.1438, 0.8239], ["O", 0.5682, 0.8609, 0.6977], ["Dy", 0.6707, 0.7994, 0.8115], ["Dy", 0.851, 0.6017, 0.604], ["O", 0.8551, 0.3949, 0.3662], ["Hf", 0.2102, 0.7763, 0.2906], ["Hf", 0.3453, 0.0994, 0.7264], ["O", 0.3125, 0.9471, 0.2407], ["O", 0.414, 0.5123, 0.6663], ["Dy", 0.4222, 0.8589, 0.7512], ["O", 0.7735, 0.181, 0.8846], ["Dy", 0.8246, 0.5026, 0.2946], ["Dy", 0.698, 0.7235, 0.426], ["Hf", 0.7276, 0.3359, 0.6912], ["Dy", 0.1331, 0.7054, 0.6743], ["O", 0.655, 0.4608, 0.7147], ["Dy", 0.3297, 0.5444, 0.5915], ["Dy", 0.8658, 0.5139, 0.4439], ["O", 0.7856, 0.796, 0.7422], ["O", 0.8745, 0.1506, 0.4229], ["Dy", 0.5099, 0.1187, 0.2898], ["Hf", 0.9673, 0.9047, 0.7131], ["O", 0.6862, 0.8378, 0.4943], ["Dy", 0.4668, 0.6147, 0.3225], ["O", 0.1024, 0.039, 0.5779], ["Dy", 0.3982, 0.809, 0.3858], ["O", 0.5961, 0.8045, 0.3742], ["Hf", 0.5392, 0.4015, 0.3992], ["O", 0.4395, 0.2211, 0.5612], ["O", 0.3809, 0.4873, 0.2494], ["O", 0.6574, 0.3195, 0.2583], ["O", 0.9746, 0.7719, 0.667], ["Dy", 0.6347, 0.2277, 0.5458], ["Dy", 0.0829, 0.5042, 0.3582], ["O", 0.9791, 0.0704, 0.6834], ["O", 0.7405, 0.5926, 0.2388], ["Dy", 0.153, 0.1684, 0.8041], ["Hf", 0.0533, 0.8769, 0.5171], ["Dy", 0.8719, 0.0038, 0.5443], ["Hf", 0.64, 0.7053, 0.557], ["O", 0.1696, 0.4696, 0.5311], ["O", 0.5213, 0.1997, 0.6829], ["O", 0.1365, 0.9937, 0.7564], ["O", 0.0561, 0.4997, 0.4456], ["O", 0.4283, 0.0427, 0.7819], ["O", 0.6504, 0.5885, 0.6152], ["O", 0.0026, 0.0992, 0.3133], ["Hf", 0.0165, 0.8066, 0.3761], ["Dy", 0.7098, 0.1832, 0.3975], ["O", 0.3441, 0.7273, 0.4732], ["Dy", 0.9898, 0.3933, 0.6117], ["O", 0.4922, 0.5505, 0.408], ["O", 0.5632, 0.4769, 0.3243], ["O", 0.06, 0.8365, 0.2973], ["O", 0.3584, 0.736, 0.2985], ["O", 0.2433, 0.6611, 0.7357], ["O", 0.6581, 0.7814, 0.2691], ["O", 0.7519, 0.8761, 0.612], ["O", 0.771, 0.8792, 0.8901], ["Dy", 0.4843, 0.3584, 0.6316], ["O", 0.1218, 0.1767, 0.8889], ["H", 0.7377, 0.6729, 0.2493], ["H", 0.6303, 0.7856, 0.2336], ["H", 0.32, 0.5001, 0.2274], ["H", 0.3043, 0.944, 0.2028], ["H", 0.7407, 0.8215, 0.9206], ["H", 0.1835, 0.2136, 0.9183], ["H", 0.6315, 0.3556, 0.8777], ["H", 0.7168, 0.6169, 0.8768]]}, "structure_after_r2scan": {"lattice_angstrom": [[11.424, 0.0, 0.0], [-5.712, 9.894, 0.0], [0.0, 0.0, 25.25]], "sites_fractional": [["W", 0.1225, 0.6164, 0.0689], ["Se", 0.7905, 0.2851, 0.0023], ["Se", 0.7904, 0.2839, 0.1361], ["W", 0.29, 0.9505, 0.069], ["Se", 0.9563, 0.6171, 0.003], ["Se", 0.957, 0.6166, 0.1361], ["W", 0.1232, 0.1169, 0.0689], ["Se", 0.7901, 0.7822, 0.0043], ["Se", 0.7887, 0.7826, 0.1357], ["W", 0.2902, 0.4517, 0.0687], ["Se", 0.9549, 0.1166, 0.0038], ["Se", 0.956, 0.1169, 0.1352], ["W", 0.4574, 0.7845, 0.0683], ["Se", 0.1226, 0.4503, 0.0026], ["Se", 0.1236, 0.4507, 0.1355], ["W", 0.4563, 0.2826, 0.0678], ["Se", 0.1226, 0.9497, 0.003], ["Se", 0.123, 0.9511, 0.1355], ["W", 0.6221, 0.6168, 0.069], ["Se", 0.2899, 0.2844, 0.003], ["Se", 0.2906, 0.2845, 0.1346], ["W", 0.7885, 0.9493, 0.0693], ["Se", 0.4568, 0.6176, 0.0021], ["Se", 0.4568, 0.6188, 0.1348], ["W", 0.6253, 0.1185, 0.0687], ["Se", 0.2894, 0.7836, 0.0027], ["Se", 0.2899, 0.782, 0.1345], ["W", 0.7912, 0.45, 0.0694], ["Se", 0.4572, 0.1159, 0.0021], ["Se", 0.4589, 0.119, 0.1344], ["W", 0.9567, 0.7831, 0.0699], ["Se", 0.6246, 0.4506, 0.0026], ["Se", 0.6224, 0.4492, 0.1335], ["W", 0.9557, 0.2847, 0.0693], ["Se", 0.6243, 0.9516, 0.0022], ["Se", 0.6227, 0.9506, 0.1353], ["O", 0.1238, 0.3599, 0.6672], ["O", 0.4797, 0.5677, 0.5224], ["O", 0.674, 0.0727, 0.3235], ["Dy", 0.3213, 0.5197, 0.4572], ["O", 0.5863, 0.9328, 0.8115], ["Dy", 0.6223, 0.704, 0.6834], ["O", 0.1325, 0.3378, 0.7749], ["Dy", 0.7794, 0.9606, 0.3259], ["O", 0.3574, 0.9563, 0.3435], ["O", 0.0119, 0.2223, 0.5703], ["O", 0.2985, 0.5726, 0.3759], ["Dy", 0.1552, 0.6546, 0.5197], ["O", 0.8888, 0.885, 0.3867], ["O", 0.3116, 0.9332, 0.683], ["O", 0.1911, 0.6167, 0.6117], ["Dy", 0.5383, 0.9074, 0.5104], ["Dy", 0.8952, 0.1042, 0.8798], ["Dy", 0.9423, 0.2237, 0.7301], ["Dy", 0.5274, 0.4015, 0.249], ["Dy", 0.3166, 0.0232, 0.5978], ["O", 0.9349, 0.5105, 0.6671], ["O", 0.7399, 0.0871, 0.5436], ["Dy", 0.289, 0.5036, 0.7306], ["Dy", 0.3686, 0.0731, 0.4183], ["O", 0.1634, 0.3002, 0.4538], ["Dy", 0.9845, 0.3085, 0.4876], ["Dy", 0.2621, 0.213, 0.5117], ["O", 0.0317, 0.0264, 0.483], ["O", 0.5228, 0.011, 0.4394], ["O", 0.2659, 0.0143, 0.4998], ["O", 0.5519, 0.2332, 0.3733], ["Dy", 0.6557, 0.9989, 0.629], ["O", 0.9272, 0.081, 0.7968], ["O", 0.3869, 0.2693, 0.44], ["O", 0.7037, 0.3849, 0.6099], ["O", 0.0366, 0.7516, 0.46], ["O", 0.2864, 0.1696, 0.6587], ["O", 0.0552, 0.5847, 0.2826], ["O", 0.3775, 0.2072, 0.2781], ["O", 0.6826, 0.5155, 0.4546], ["O", 0.2993, 0.34, 0.5842], ["O", 0.508, 0.6219, 0.7656], ["O", 0.8088, 0.2218, 0.6533], ["O", 0.9405, 0.5136, 0.5452], ["Dy", 0.562, 0.4562, 0.7852], ["O", 0.5175, 0.7693, 0.5856], ["Dy", 0.0452, 0.1155, 0.4036], ["O", 0.3645, 0.2774, 0.7671], ["O", 0.6027, 0.3271, 0.8419], ["O", 0.138, 0.809, 0.5749], ["O", 0.1608, 0.7263, 0.3712], ["Dy", 0.1717, 0.0562, 0.2931], ["O", 0.6567, 0.6164, 0.8486], ["O", 0.8558, 0.6347, 0.3731], ["O", 0.7708, 0.3048, 0.4757], ["O", 0.7796, 0.2684, 0.7557], ["O", 0.8606, 0.7658, 0.5412], ["O", 0.4996, 0.0145, 0.5779], ["O", 0.1706, 0.0212, 0.3798], ["Hf", 0.1389, 0.2052, 0.6271], ["Dy", 0.6424, 0.1546, 0.8207], ["O", 0.578, 0.8694, 0.6978], ["Dy", 0.6754, 0.8061, 0.8091], ["Dy", 0.861, 0.6115, 0.6035], ["O", 0.8614, 0.4021, 0.3691], ["Hf", 0.2157, 0.7777, 0.2921], ["Hf", 0.3534, 0.1096, 0.7255], ["O", 0.3119, 0.9513, 0.2422], ["O", 0.4237, 0.5188, 0.6656], ["Dy", 0.4304, 0.8696, 0.7494], ["O", 0.7757, 0.1886, 0.8849], ["Dy", 0.8284, 0.5105, 0.2986], ["Dy", 0.7077, 0.7258, 0.4269], ["Hf", 0.7389, 0.348, 0.6896], ["Dy", 0.143, 0.7165, 0.6714], ["O", 0.6688, 0.4754, 0.7136], ["Dy", 0.3399, 0.5529, 0.591], ["Dy", 0.8734, 0.5175, 0.4473], ["O", 0.795, 0.8063, 0.7414], ["O", 0.8842, 0.155, 0.422], ["Dy", 0.5181, 0.1216, 0.2923], ["Hf", 0.9743, 0.9155, 0.7106], ["O", 0.6962, 0.8453, 0.4941], ["Dy", 0.4766, 0.622, 0.3238], ["O", 0.1119, 0.0461, 0.5787], ["Dy", 0.4081, 0.8154, 0.3866], ["O", 0.6052, 0.808, 0.3759], ["Hf", 0.5472, 0.4058, 0.4006], ["O", 0.4505, 0.2281, 0.5606], ["O", 0.389, 0.4898, 0.2506], ["O", 0.666, 0.3237, 0.2606], ["O", 0.9824, 0.7813, 0.6661], ["Dy", 0.6463, 0.2336, 0.5477], ["Dy", 0.0897, 0.5078, 0.36], ["O", 0.987, 0.0826, 0.6816], ["O", 0.7485, 0.5949, 0.2359], ["Dy", 0.1607, 0.1794, 0.8028], ["Hf", 0.064, 0.8842, 0.5184], ["Dy", 0.882, 0.0082, 0.545], ["Hf", 0.6488, 0.7119, 0.5563], ["O", 0.1744, 0.4743, 0.532], ["O", 0.531, 0.2142, 0.6835], ["O", 0.1424, 0.0054, 0.7546], ["O", 0.0662, 0.5053, 0.4467], ["O", 0.4364, 0.0528, 0.7812], ["O", 0.6587, 0.5953, 0.6139], ["O", 0.0122, 0.0996, 0.3144], ["Hf", 0.0249, 0.81, 0.3791], ["Dy", 0.7188, 0.1889, 0.3989], ["O", 0.3537, 0.7339, 0.4735], ["Dy", 0.002, 0.4045, 0.6093], ["O", 0.4989, 0.5527, 0.4073], ["O", 0.5837, 0.4874, 0.3255], ["O", 0.0646, 0.8363, 0.3002], ["O", 0.3678, 0.7422, 0.2985], ["O", 0.2531, 0.6716, 0.7329], ["O", 0.6688, 0.7875, 0.2708], ["O", 0.7631, 0.8823, 0.6134], ["O", 0.7797, 0.8875, 0.8879], ["Dy", 0.4938, 0.3671, 0.6305], ["O", 0.1218, 0.1865, 0.8878], ["H", 0.7469, 0.676, 0.2465], ["H", 0.6365, 0.7951, 0.2365], ["H", 0.3182, 0.4996, 0.2345], ["H", 0.3, 0.9521, 0.2046], ["H", 0.7616, 0.8217, 0.915], ["H", 0.1837, 0.2307, 0.9166], ["H", 0.6561, 0.3713, 0.8728], ["H", 0.7128, 0.6167, 0.8769]]}, "definitions": "The barrier for holes is the channel's valence edge less the insulator's, and that for electrons is the insulator's conduction edge less the channel's. By our own rule, the glass's valence edge passes over one filled level for every 20 anions, which in oxides usually puts it 0.2 to 0.7 eV under the highest, and with nitrogen can put it further. Its conduction edge passes over up to as many empty levels that are spread over fewer than ten atoms.", "notes_on_the_results": {"caveats": ["The barriers rest on the dipoles of the film's faces, which the potential and the assumed amount of hydrogen set, and the standard errors leave that out. The potential feels no long-range field, and nothing keeps a film unpolarised. So a stack's barriers are for the film's middle, between faces whose own can differ by up to 1 eV in the stacks that count. An insulator that is grown on a sheet may meet it quite differently, and its screening of the sheet's gap isn't included."]}, "run_times": ["r²SCAN and HSE06 on the channel in our DFT code, 2 runs (3 to 12 atoms): 24 to 45 s each on 16 vCPUs (AMD EPYC, Intel Xeon).", "melt, quench and vibrations of the glass with PET-MAD, 6 runs (104 atoms): 1,430 to 1,929 s each on 4 vCPUs (AMD EPYC).", "r²SCAN relaxation of the glass in our DFT code, 6 runs (104 atoms): 166 to 786 s each on 16 vCPUs (AMD EPYC, Intel Xeon).", "levels of the glass in our DFT code, once with HSE06 and twice with dielectric-dependent PBE0, 6 runs (104 atoms): 301 to 602 s each on 16 vCPUs (AMD EPYC, Intel Xeon).", "melt and quench of the film with PET-MAD, 16 runs (129 atoms): 1,291 to 2,322 s each on 4 vCPUs (AMD EPYC, Intel Xeon).", "relaxation of the sheet on the film with PET-MAD and D3, 16 runs (165 atoms): 507 to 794 s each on 4 vCPUs (AMD EPYC).", "r²SCAN+rVV10 relaxation of the stack in our DFT code, 16 runs (165 atoms): 110 to 261 s each on 16 vCPUs (AMD EPYC, Intel Xeon)."]}